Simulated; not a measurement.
{"formula": "TiMnGe", "space_group": "P-62m", "property": "magnetocrystalline anisotropy and orbital moments", "method": {"name": "r²SCAN with spin–orbit coupling, in the projected form, by second variation, summed by tetrahedra, without the spins' canting", "program": "dft", "known_error": "On 20 ferromagnetic metals in our tests, given their measured structures and orders, it had the measured easy direction for 16 and the anisotropy constant within a factor of two for 10, but another order can reverse its sign. r²SCAN has no unique form for spins that can tilt. On 60 random magnets with small cells, in the DFT code but with smearing, older PAW data and coarser k-meshes, the spin–orbit part in its multicollinear form, which we trust less, differed from the projected form's by a median of 21%, and had the other sign for 6."}, "notes": ["The anisotropy field is 2K/M, the magnetic hardness is √(K/μ₀M²), and the bound on the energy product is for a coercivity as large as that field.", "The anisotropy is for 0 K, and includes the dipolar energy. We haven't tested the orbital moments against measurements.", "An element's sites are numbered as they come in the structure.", "The remaining notes are on the crystal's structure and ground state.", "r²SCAN can give a metal moments that are too large, or that the real one lacks, and can choose the wrong order.", "r²SCAN's large moments on Mn made several metals' volumes over 5% too large in our tests."], "caution": "The crystal's structure or ground state is in some doubt; see the notes after the results.", "values": {"anisotropy_constant_MJ_per_m3": 0.12, "anisotropy_energy_meV_per_magnetic_atom": 0.034, "easy_axis": "c", "direction_is_clear_of_the_k_point_error": true, "anisotropy_field_T": 0.45, "magnetic_hardness_parameter": 0.59, "bound_on_the_energy_product_kJ_per_m3": 86, "spin_magnetisation_T": 0.66, "orbital_moments_μB": {"spins along c": {"Ti": -0.015, "Mn": 0.01, "Ge1": 0.002}, "spins along [1 −1 0]": {"Ti": -0.016, "Mn": 0.011, "Ge1": 0.0}}}, "structure": {"cell": {"a": 6.623, "c": 3.615}, "sites": [["Ti", "3f", 0.4134, 0, 0], ["Mn", "3g", 0.7464, 0, 0.5], ["Ge", "1a", 0, 0, 0], ["Ge", "2d", "1/3", "2/3", 0.5]], "relaxed_in": "r²SCAN", "starting_structure": "a calculated one from the Materials Project"}, "ground_state": {"method": "r²SCAN", "program": "dft", "energy_above_hull_meV_per_atom": 0, "magnetic_order": "ferrimagnetic"}, "notes_on_the_results": {"notes": ["Spin–orbit coupling is added to the collinear state by second variation. In r²SCAN the spin moments within atomic spheres are Ti −0.69, Mn 3.38, Ge1 −0.08 μB. The magnetic atoms are taken to be those of Mn.", "The easiest direction is c. Spins along [1 −1 0] cost 0.0336 meV per magnetic atom more, and along [110], the hardest, 0.0337. The barrier between the first two is K = 0.118 MJ/m³, to within about 0.014 from the k-points and how they are summed.", "In meV per magnetic atom, the energy along [1 −1 0] less that along c is made of +0.050 from spin–orbit coupling in second variation with smearing, −0.001 from removing the smearing and −0.015 from the dipolar fields between the atoms (without a sample's shape). Half the change in each element's spin–orbit energy is Ti −0.011, Mn +0.037, Ge +0.025. That splits what two elements cause together equally between them, and would add up to the first part if second order were exact.", "Orbital moments are means over a site's atoms, projected on orthogonalised (Löwdin) atomic orbitals, in second variation, and positive where parallel to the atom's spin.", "The dipolar part is summed over the spin density of the run without spin–orbit coupling. It leaves out each atom's field on itself, taking an atom to be all the points that lie nearest to it.", "In its projected form, r²SCAN sees the spin density only along the direction that is being tested, so a tilt of the spins away from that direction has no exchange field. Symmetry lets the spins cant when they lie along some of these directions. The projected form leaves out the energy of that canting, which can exceed the whole anisotropy, and reverse its sign.", "The finest k-mesh has 1,440 points. The directions' energies are summed on it by tetrahedra, which have no smearing but converge more slowly with the k-mesh. The density, the spin and orbital moments and the elements' shares have a Gaussian smearing of 0.1 eV. The PAW data and the cutoff, of 528 eV, are the defaults of the DFT code.", "The remaining notes are on the crystal's structure and ground state.", "The crystal's relaxation moved far from the starting structure.", "The crystal's relaxation began in space group Ima2 with 18 atoms in the primitive cell, and ended within 0.03 Å of the higher symmetry of space group P-62m.", "Learned potentials relaxed some other structures of this formula and put them higher, and DFT didn't calculate them, so one may still be lower."]}, "run_times": {"this_property": ["r²SCAN single point (18 atoms, 180 k-points, spin-polarised): 67 s on 8 vCPUs (Intel Xeon).", "NumPy and SciPy, dipolar sum over the spin density: 12 s on 8 vCPUs (Intel Xeon).", "r²SCAN single point with force-theorem magnetic anisotropy, continued from the converged state (18 atoms, 180 k-points, 1,440-point k-mesh for the non-self-consistent bands, spin-polarised): 10 min on 8 vCPUs (Intel Xeon).", "Together these used 91 vCPU-minutes."]}}